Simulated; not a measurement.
{"formula": "La2MgNiO6", "space_group": "R-3", "property": "lattice thermal conductivity", "of": {"temperature_K": 300}, "method": {"name": "the phonons' Boltzmann equation with three-phonon, four-phonon and isotope scattering, and wave-like tunnelling between branches, on forces from r²SCAN+U", "program": "The DFT code, phono3py 4.13 and FourPhonon 1.3, with our own scripts for the force constants", "known_error": "In our test of r²SCAN near 300 K on 44 crystals that are bonded in three dimensions, it lay typically 13% above single crystals' measured values and 50% above polycrystals', and one in ten was off by a factor of 2."}, "notes": ["The crystal is taken as perfectly ordered, and any mixing of its elements on one kind of site, as in a solid solution, would usually lower the conductivity, and greatly if their masses differ widely.", "The conductivity is a mean over directions, for the perfect lattice as it is at 0 K, whether or not that survives to this temperature.", "The force constants were fitted to the forces in 142 randomly displaced supercells, with Born charges found by perturbation theory with r²SCAN+U.", "The strongest bonds set the cubic forces' share, which says little of a loosely held atom.", "The carriers' medians are weighted by the heat that each mode carries, and that of the free path needn't be the product of the other two. These medians follow whichever modes still carry the heat, so more scattering can raise them.", "Branches are counted from the lowest at each wavevector.", "The phonons' mesh has 1,215 wavevectors, and a listed mode's share of the heat is that of all its equivalent wavevectors together. The modes nearest Γ also stand for the longer waves that the mesh misses, so their shares, and those of the lowest frequencies, depend on the mesh. The four-phonon rates are sampled at random, so the lifetime and share of a mode that is scattered mostly that way can be far off.", "Tunnelling between branches is in the conductivity, and is left out of the shares of the heat and of the medians.", "Wavevectors q are in the reciprocal axes of the conventional cell.", "The remaining notes are on the crystal's structure and ground state.", "In a compound of low-spin Fe, Co or Ni without moments, the gap in r²SCAN+U can be too wide as well as too narrow."], "values": {"conductivity_W_per_m_K": 3.0, "conductivity_by_axis_W_per_m_K": {"a": 2.7, "b": 2.7, "c": 3.4}, "isotopically_pure_conductivity_W_per_m_K": 3.0, "conductivity_in_100_nm_grains_W_per_m_K": 2.7, "conductivity_by_axis_within_one_100_nm_grain_W_per_m_K": {"a": 2.5, "b": 2.5, "c": 3.0}, "frequency_below_which_heat_is_carried_in_100_nm_grains_cm-1": {"50%": 105, "90%": 398}, "percent_of_heat_by_the_lowest_three_branches_in_100_nm_grains": 52, "lattice_thermal_diffusivity_mm2_per_s": 1.0, "isochoric_heat_capacity_MJ_per_m3_K": 2.83, "heat_carriers": {"median_free_path_nm": 3.7, "median_speed_km_per_s": 2.4, "median_lifetime_ps": 2.2, "percent_of_heat_capacity_that_carries_half_the_heat": 4.1}, "frequency_below_which_heat_is_carried_cm-1": {"50%": 95, "90%": 385}, "percent_of_heat_by_frequency_cm-1": {"0 to 50": 21, "50 to 100": 31, "100 to 150": 13, "150 to 200": 8, "200 to 250": 5, "250 to 300": 3, "300 to 350": 4, "350 to 400": 5, "400 to 450": 4, "over 450": 4}, "percent_of_heat_by_branch": {"1": 16, "2": 27, "3": 13, "4": 3, "5": 4, "6": 2, "7 to 30": 34}, "modes_that_carry_the_most_heat": [{"branch": 2, "at": "q = (1/9, 0, 0)", "equivalent_wavevectors": 6, "frequency_cm-1": 30, "speed_km_per_s": 3.7, "lifetime_ps": 20, "percent_of_heat": 4.1}, {"branch": 3, "at": "q = (0, 0, 1/5)", "equivalent_wavevectors": 2, "frequency_cm-1": 34, "speed_km_per_s": 6.6, "lifetime_ps": 15, "percent_of_heat": 1.9}, {"branch": 2, "at": "q = (1/9, 0, 1/5)", "equivalent_wavevectors": 6, "frequency_cm-1": 33, "speed_km_per_s": 3.6, "lifetime_ps": 12, "percent_of_heat": 1.8}, {"branch": 1, "at": "q = (1/9, 0, 0)", "equivalent_wavevectors": 6, "frequency_cm-1": 25, "speed_km_per_s": 3.4, "lifetime_ps": 11, "percent_of_heat": 1.8}, {"branch": 3, "at": "q = (1/9, 0, 0)", "equivalent_wavevectors": 6, "frequency_cm-1": 47, "speed_km_per_s": 5.3, "lifetime_ps": 3.9, "percent_of_heat": 1.6}, {"branch": 3, "at": "q = (1/9, 0, 1/5)", "equivalent_wavevectors": 6, "frequency_cm-1": 59, "speed_km_per_s": 5.8, "lifetime_ps": 4.0, "percent_of_heat": 1.5}, {"branch": 1, "at": "q = (1/9, 0, 1/5)", "equivalent_wavevectors": 6, "frequency_cm-1": 32, "speed_km_per_s": 3.5, "lifetime_ps": 9.1, "percent_of_heat": 1.3}, {"branch": 2, "at": "q = (0, 1/9, 1/5)", "equivalent_wavevectors": 6, "frequency_cm-1": 32, "speed_km_per_s": 3.5, "lifetime_ps": 8.0, "percent_of_heat": 1.1}], "heat_capacity_weighted_anharmonic_linewidth_percent_of_frequency": 2.7, "cubic_forces_at_classical_thermal_displacements_percent_of_harmonic": 13, "four_phonon_percent_of_heat_carrying_phonons_scattering": 16, "tunnelling_percent_of_conductivity": 12}, "structure": {"cell": {"a": 5.476, "c": 13.177}, "sites": [["La", "6c", 0, 0, 0.2508], ["Mg", "3a", 0, 0, 0], ["Ni", "3b", 0, 0, 0.5], ["O", "18f", 0.0152, 0.4569, 0.2475]], "relaxed_in": "r²SCAN+U (U = 2.4 eV on Ni)", "starting_structure": "a calculated one from the Materials Project"}, "ground_state": {"method": "r²SCAN+U", "program": "dft", "energy_above_hull_meV_per_atom": 0, "magnetic_order": "none"}, "notes_on_the_results": {"notes": ["The conductivity would be 19% higher without four-phonon scattering, and 2% lower in the relaxation-time approximation.", "Our own correction for the longest sound waves, which phono3py's mesh samples poorly, gives 7% of the conductivity.", "The grains' walls are taken to scatter every phonon. The conductivity in grains includes 0.35 W/(m K) of tunnelling, which was calculated again with the walls' scattering added to the modes' widths. The values by axis within one grain include tunnelling.", "Tunnelling isn't calculated again for the mean values without four-phonon scattering and with one isotope of each element, but is held at 0.35 W/(m K).", "By the fitted force constants, the lowest optical mode at Γ is 65 cm⁻¹, with 88% of its kinetic energy on O and 12% on La; and the lowest mode of the waves that double the cell, at q = (0, 1/2, 1), is 71 cm⁻¹, with 74% of its kinetic energy on La and 26% on O. A mode can be low because its atoms are heavy, so these shares needn't show which atom is held most loosely.", "A separate calculation of its harmonic spectrum, by frozen waves, found no imaginary mode at its own wavevectors."]}, "run_times": {"this_property": ["Drawing of randomly displaced supercells: 3 s on 4 vCPUs (AMD EPYC).", "r²SCAN+U single point, 88 runs: from 18 s (40 atoms, 9 k-points) to 39 s (50 atoms, 9 k-points) on 4 vCPUs (AMD EPYC), summing to 39 min.", "r²SCAN+U single point, 58 runs: from 9 s (50 atoms, 12 k-points) to 27 s (50 atoms, 25 k-points) on 16 vCPUs (AMD EPYC), summing to 14 min.", "r²SCAN+U DFPT permittivity and Born charges with their ground state (10 atoms, 5×5×5 k-mesh, 6×6×6 k-mesh for the field's response in a reduced basis, 10×10×10 k-mesh for the sum of the electric susceptibility): 1.8 min on 16 vCPUs (AMD EPYC).", "phono3py and FourPhonon, phonon Boltzmann transport with three-phonon scattering and randomly sampled four-phonon processes, after a fit of force constants to given forces (10 atoms, 1,215 three-phonon q-points): 4.5 min on 16 vCPUs (AMD EPYC).", "Together these used 7.9 vCPU-hours."]}}